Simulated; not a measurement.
{"film": "amorphous In–Zn oxide (In:Zn = 1:5)", "defect": "one or two trapped holes", "series": "Trapped holes in amorphous In–Zn oxide (In:Zn = 1:5), from site to site", "method": "Plane-wave PAW DFT in our DFT code, at the one k-point (¼, ¼, ¼) and at the film's own fixed lattice. r²SCAN found the structures, with the middle of a smooth cutoff at 330 eV in the searches and then at 540 eV. HSE06, DD-PBE0 and HISS are single points at those structures, at 510 eV. DD-PBE0 has 1/ε∞ = 0.253 of exact exchange, by the film's calculated ε∞, and HISS is a double range-separated hybrid. An even number of electrons was relaxed without spin, and then tested for a lower magnetic state in r²SCAN, but not in the hybrids. \"HSE06, relaxed\" is no single point, but has each structure converged again in HSE06. At each charge DFT relaxed starting structures about the site. Where a first round of those gave a form of the wanted sort, with an even number of electrons, a learned potential proposed more. The lowest form of that sort was taken, which needn't be the lowest in the cell. Where hops were searched, it then settled, step by step, into any lower minimum that it reaches with its charge kept, either over less than 0.2 eV or, if that minimum is no hop away, by a way no higher than its lowest hop. The film wasn't annealed about it. No atom comes or goes, and charge 0 is the perfect film. At +2 two O are bonded, as a peroxide. The first starts lay within about 3.5 Å of the chosen O, and were followed wherever they relaxed to. At +1 one hole is trapped, within 4.2 Å of the chosen O, and may lie on other atoms. A single hole counts as trapped if two atoms have at least 0.45 of its spin in r²SCAN, by Hirshfeld's moments. r²SCAN tends to spread a hole, and to distort the film too little about it. It may find none where a hybrid would, and the hybrids' single points may bind one too weakly. That, or a missed form, would make the correlation energy U too low. So a hole was also relaxed in HSE06 directly, with the metals pushed back from one O near the defect, and the spin set there. It began from r²SCAN's lowest minimum, or from the form with no hole, and r²SCAN's starts may include its result. In \"HSE06, relaxed\", levels and comparisons between sites take the lower of the two forms, unless that hole went over 4.2 Å away. Where it's over 0.1 eV the lower, those comparisons leave out the other methods' values that involve this charge, as a film's means always do. They leave out those values in every method where HSE06's hole didn't stay at the defect, and r²SCAN's lies over 0.2 eV above one that spread or went elsewhere. A formation energy has the Fermi level at the same method's conduction edge and has Kumagai and Oba's correction for a charge's images. A level (q/q′) is the Fermi level at which those charges' lowest forms tie. Unless they say otherwise, levels are counted from the same method's conduction edge in the perfect cell, with its atoms at rest, so a positive one is in the band. The valence edge is that cell's highest filled level, and a level under it means that the holes would rather be in the band. Two charges' forms may lie at different places, and what is calculated from both then includes the energy of that move. The edges are from a 2×2×2 mesh through Γ. Electrons that spread over more than a quarter of the atoms are the band's, and give no value. Atoms' charges and spins, lengths and harmonic wavenumbers are r²SCAN's, the last with all but the defect's own atoms held. A free energy adds the ideal gases, those atoms' modes and an O₂'s spin states, less the chosen O's three modes for each O of the film that those atoms include or replace, and no other change in the film's vibrations or edges. To see whether the glass itself had relaxed, each of r²SCAN's forms was undone and relaxed, which can miss a gain. A form one hop away wasn't, and may include one. It's the end of a hop that was recorded, and others may end lower. In, Ga and Zn count as bonded to O, F or N within 2.65, 2.35 and 2.5 Å, and to Cl within 0.35 more. Two anions are bonded within 2.1 Å, or 2.3 with Cl. A metal's count of O leaves out an added O₂. Its bond to O is broken or made if it passes that length by 0.15 Å on both sides. Coordinates are in Å from the middle of the defect's anions, or from the O that has most of a lone hole, as are a form's distances to the chosen site and to other forms. The film's change leaves out any atom that is added or taken out, with its bonds.", "film's_making": "The film is modelled by 6 cubic, periodic and stoichiometric cells of 150 atoms, with no surface and no hydrogen of their own. A learned potential cooled each from a melt, at 30 K/ps from 1,900 to 700 K, at no pressure. Most compositions were cooled more slowly, but those like this one then tend to crystallise. 2 more of this film's cells were dropped for beginning to crystallise. r²SCAN relaxed the cells to zero pressure, though a cube keeps a shear stress of about 1 GPa, and aged them: it put a vacancy (neutral, and +2) or a proton at each O, or a hydride beside each metal atom, relaxed, undid that and relaxed again, and kept any form that was over 0.04 eV lower with no O–O or metal–metal bond. A wider search can still find lower ones. A sputtered or ALD film isn't made so, and its structure may differ.", "known_errors": "At 30 sites of ten such defects in three compositions, r²SCAN's search was repeated with up to twice the starts and other random shakes. Of their 55 forms, 51 kept their energy within 0.05 eV. The other four differed by 0.3 to 0.5 eV (20 to 35% of r²SCAN's mean gap), two each way, so a search can miss a lower form. In cells four times as large, relaxed again in r²SCAN at the lower cutoff and with no new search, 55 formation energies moved by 0.13 eV, and 39 levels by 0.12 (root mean squares; both about 9% of that gap). Those of charged added O, of two holes and of two trapped electrons moved by up to 0.5. One lone hole spread further there. At the same structures, 16 r²SCAN levels differed in VASP by 0.04 eV, and 47 formation energies by 0.08 (root mean squares; 3 and 6% of that gap). From each method's conduction edge, 27 two-electron levels of added O, and of N, F or Cl in an O's place, lay on average 0.60 eV higher in r²SCAN than in the RPA with G₀W₀'s edge, and 0.42 higher in HSE06 (20 and 14% of G₀W₀'s gap). DD-PBE0's and HISS's differed from the RPA's by 2 and 4% of it (root mean squares).", "lab_check": "No energy or level of this defect in an amorphous film was compared with a measurement, so those and their trends with composition are unchecked. We found no sound measured energy of a peroxide of In, Ga or Zn. In crystals, the enthalpies of making Li₂O₂, SrO₂ and BaO₂ from their metals' oxides and O₂ were compared with measured ones, at 298 K and with r²SCAN's harmonic modes. HSE06's were too high by 0.29 eV for each added O (a root mean square; 49% of their size), which misses our bar of 0.2 eV, DD-PBE0's by 49%, HISS's by 41% and r²SCAN's by 27%. HSE06's changes between metals were off by 17% of the measured changes, within our bar of 50%. In crystalline β-Ga₂O₃ a spin resonance is put down to a hole that traps itself on one O, though that is disputed. r²SCAN's search found none there, which is a miss. HSE06's direct relaxation was added after that, and so doesn't count, but traps one, with its level 0.14 eV (3% of the gap) over the valence edge. HSE06's gap of amorphous InGaZnO₄ is 21% under measured ones, and DD-PBE0's and HISS's are 8 to 9% over.", "cell": {"atoms": "In12 Zn60 O78", "side_Å": 12.29, "film's_density_g/cm³": 5.92}, "site": "cell 4, site 98, an O that was chosen for having the largest share of its cell's highest filled level in r²SCAN", "that_O_in_the_perfect_film": {"its_metals_(and_how_many_O_each_has)": "Zn at 1.88 Å (4 O), Zn at 2.01 Å (4 O), Zn at 2.06 Å (4 O), Zn at 2.09 Å (4 O)", "Bader_charge_e": -1.28, "electron's_potential_energy_over_the_mean_at_O_eV": 0.6, "atoms_within_3.5_Å_of_it_xyz": "O 0.00 0.00 0.00; Zn 1.04 -1.13 1.10; Zn -1.43 0.75 -1.21; Zn 1.19 1.31 -1.06; Zn -0.51 1.51 1.35; O 1.09 2.36 0.60; O 0.05 0.64 -2.59; O -1.61 2.32 -0.14; O -0.24 -2.35 2.03; O 2.51 -1.87 -0.08; O -0.91 -2.62 -1.51; O -1.75 0.67 2.57; O 2.47 -0.19 2.15; Zn -0.60 -3.32 0.28; Zn -0.91 -0.93 3.22; Zn 2.50 -1.48 -1.90"}, "cell's_gap_eV": {"r²SCAN": 0.86, "HSE06": 1.97, "DD-PBE0": 2.69, "HISS": 2.86, "HSE06, relaxed": 2.02}, "calculated_static_permittivity_in_the_correction": 12.1, "charges": [{"charge": "+2", "starting_structures": "46, of which 3 shared their charge with a band, or had no bond to hold it", "it_is": "a peroxide ion", "bonds": ["O–O at 1.493 Å"], "its_anions": [{"atom": "O", "its_metals_(and_how_many_O_each_has)": "Zn at 2.02 Å (4 O), Zn at 2.04 Å (4 O), Zn at 2.50 Å (4 O)", "Bader_charge_e": -0.7}, {"atom": "O", "its_metals_(and_how_many_O_each_has)": "Zn at 1.95 Å (4 O), In at 2.22 Å (6 O)", "Bader_charge_e": -0.68}], "from_the_chosen_site_Å": 1.5, "film's_change": {"furthest_move": "Zn by 1.15 Å", "move_over_0.5_Å": "4 Zn and 2 O", "bonds_broken": "4 Zn–O", "bonds_made": "2 Zn–O"}, "atoms_within_3.5_Å_xyz": "O -0.12 -0.62 -0.39; O 0.12 0.62 0.39; Zn -1.60 0.80 1.31; Zn 0.94 -0.35 -2.11; Zn 0.18 -2.19 0.84; In 2.09 0.71 1.41; Zn -2.18 -0.07 -1.68; O -2.49 1.28 -0.40; O 1.67 -1.37 1.86; O -0.85 -0.58 -2.98; O 1.80 1.32 -2.37; Zn -1.33 3.01 -0.26; O 3.40 -0.15 -0.12; O 1.51 -3.10 -0.36; O 0.96 1.49 3.00", "its_own_atoms'_wavenumbers_cm⁻¹": [849, 507, 442, 300, 270, 217], "formation_energy_eV": {"r²SCAN": 1.94, "HSE06": 2.29, "DD-PBE0": 2.93, "HISS": 3.2, "HSE06, relaxed": 2.34}, "of_which_the_images'_correction_in_r²SCAN_eV": 0.44}, {"charge": "+1", "starting_structures": "11", "atoms_with_at_least_0.1_of_the_hole's_spin": [{"atom": "O", "its_metals_(and_how_many_O_each_has)": "Zn at 2.00 Å (5 O), Zn at 2.00 Å (4 O), In at 2.18 Å (5 O), Zn at 2.22 Å (5 O)", "Bader_charge_e": -1.05, "spin": 0.39}, {"atom": "O", "its_metals_(and_how_many_O_each_has)": "Zn at 1.91 Å (4 O), Zn at 2.00 Å (4 O), Zn at 2.11 Å (4 O), Zn at 2.15 Å (5 O)", "Bader_charge_e": -1.12, "spin": 0.29, "from_the_first_Å": 2.47}, {"atom": "O", "its_metals_(and_how_many_O_each_has)": "Zn at 2.01 Å (4 O), Zn at 2.04 Å (4 O), Zn at 2.08 Å (5 O), In at 2.13 Å (5 O)", "Bader_charge_e": -1.22, "spin": 0.12, "from_the_first_Å": 2.58}], "from_the_chosen_site_Å": 2.69, "film's_change": {"furthest_move": "O by 0.22 Å"}, "atoms_within_3.5_Å_xyz": "O 0.00 0.00 0.00; Zn -1.67 -0.70 0.84; Zn 0.13 -1.02 -1.71; In 1.83 -0.47 1.09; Zn -1.38 1.67 -0.48; O -1.00 -2.19 -0.55; O 0.09 2.47 0.75; O -2.71 0.00 -0.74; O 0.82 0.24 2.77; O 1.54 -0.02 -2.51; O 2.99 1.22 0.35; O -0.78 2.33 -2.19; O 1.40 -2.57 1.53; O -2.17 0.88 2.34; Zn 1.99 2.81 0.06; In -0.48 2.01 2.75; Zn -2.52 -1.52 -1.86", "formation_energy_eV": {"r²SCAN": 0.96, "HSE06": 1.51, "DD-PBE0": 1.84, "HISS": 2.11, "HSE06, relaxed": 1.45}, "of_which_the_images'_correction_in_r²SCAN_eV": 0.13, "the_hole_as_it_relaxed_in_HSE06_directly,_with_that_method's_lengths_and_spins": {"atoms_with_at_least_0.1_of_the_hole's_spin": [{"atom": "O", "its_metals_(and_how_many_O_each_has)": "Zn at 1.93 Å (4 O), Zn at 2.04 Å (4 O), Zn at 2.16 Å (4 O), Zn at 2.21 Å (5 O)", "spin": 0.47}, {"atom": "O", "its_metals_(and_how_many_O_each_has)": "Zn at 1.99 Å (5 O), Zn at 1.99 Å (4 O), In at 2.16 Å (5 O), Zn at 2.39 Å (5 O)", "spin": 0.46, "from_the_first_Å": 2.3}], "from_the_chosen_site_Å": 0.25, "from_the_other_charges'_forms_Å": {"+2": 1.2}, "film's_change": {"furthest_move": "Zn by 0.29 Å"}, "formation_energy_eV": {"HSE06, relaxed": 1.45}}}], "between_the_charges'_forms_in_r²SCAN_Å": {"+2 and +1": 1.3}, "levels_from_the_conduction_edge_eV": {"(+2/0)": {"r²SCAN": -0.97, "HSE06": -1.15, "DD-PBE0": -1.46, "HISS": -1.6, "HSE06, relaxed": -1.17}, "(+2/+1)": {"r²SCAN": -0.98, "HSE06": -0.78, "DD-PBE0": -1.08, "HISS": -1.1, "HSE06, relaxed": -0.89}, "(+1/0)": {"r²SCAN": -0.96, "HSE06": -1.51, "DD-PBE0": -1.84, "HISS": -2.11, "HSE06, relaxed": -1.45}}, "those_levels_over_the_valence_edge_eV": {"(+2/0)": {"r²SCAN": -0.11, "HSE06": 0.83, "DD-PBE0": 1.23, "HISS": 1.26, "HSE06, relaxed": 0.85}, "(+2/+1)": {"r²SCAN": -0.12, "HSE06": 1.2, "DD-PBE0": 1.61, "HISS": 1.77, "HSE06, relaxed": 1.13}, "(+1/0)": {"r²SCAN": -0.09, "HSE06": 0.46, "DD-PBE0": 0.85, "HISS": 0.76, "HSE06, relaxed": 0.57}}, "correlation_energy_U,_the_second_electron's_level_less_the_first's_eV": {"r²SCAN": 0.03, "HSE06": -0.74, "DD-PBE0": -0.76, "HISS": -1.01, "HSE06, relaxed": -0.56}, "notes": ["In r²SCAN the level (+2/0) is under the valence edge, so that charge's holes would rather be in the band.", "In r²SCAN the level (+2/+1) is under the valence edge, so that charge's holes would rather be in the band.", "In r²SCAN the level (+1/0) is under the valence edge, so that charge's holes would rather be in the band."], "note_on_the_runs": "A run of rough relaxations has up to four, with the time of all and the steps of the longest.", "run_times": ["rough r²SCAN relaxations of a search, in our DFT code, 31 runs (150 atoms): 76 to 920 s each on 4 vCPUs (AMD EPYC, Intel Xeon).", "relaxations with a learned potential, and not DFT (150 atoms): 6 s on one shared H100.", "r²SCAN relaxation and single point, in our DFT code, 2 runs (150 atoms): 146 to 549 s each on 8 vCPUs (Intel Xeon).", "single points in HSE06, DD-PBE0, HISS, with the search for lower states, in our DFT code, 2 runs (150 atoms): 48 to 123 s each on one H100.", "HSE06 relaxation and single point, in our DFT code, 3 runs (150 atoms): 38 to 54 s each on one H100.", "r²SCAN force constants by finite differences, in our DFT code, 2 runs (150 atoms): 181 to 466 s each on 8 vCPUs (AMD EPYC).", "r²SCAN relaxation and single point, in our DFT code (150 atoms): 10 s on one H200.", "rough r²SCAN relaxations of a search, in our DFT code (150 atoms): 9 s on one H200.", "single points in HSE06, DD-PBE0, HISS, with the search for lower states, in our DFT code (150 atoms): 34 s on one H200.", "HSE06 relaxation and single point, in our DFT code (150 atoms): 20 s on one H200.", "single points in r²SCAN, HSE06, DD-PBE0, HISS, with the search for lower states, in our DFT code (150 atoms): 89 s on one H200.", "single points in HSE06, with the search for lower states, in our DFT code (150 atoms): 38 s on one H200."]}